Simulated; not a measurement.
{"formula": "CsMgPdF6", "space_group": "Imma", "property": "orbital make-up of the electronic states", "method": {"name": "r²SCAN, with Löwdin's projections of the states", "program": "our DFT code", "known_error": "In our tests on 61 crystals, our DFT code and VASP agreed within 0.05 eV on a centre and 1 point on a share nine times in ten, but another choice of orbitals often changes a share by 10 to 60% of itself, and typically moves a centre by 0.1 eV, or by 0.3 for an early metal's d and 0.7 for a metal's p."}, "notes": ["Our DFT code projects the states on free atoms' orbitals, made orthogonal by Löwdin's method, and our own script averages over energy, so counts and shares are approximate.", "A shell's centre is the mean energy of the middle 80% of its filled states, over all its element's atoms, and its marks are the means around their 10% and 90% points. Its count includes its share of the bonds, so a formally empty shell has one too.", "What a shell has below the lowest energy that is counted, as in the 2s bands of N, O and F, is left out, so its count can be short.", "Energies are from the valence-band top, and states are counted down to −12 eV, or −17 for Cs 5p. A shell may have gaps between its marks, so its centre is a mean and needn't be a level. Weight in a distant band can pull a mark far out, and the centre too.", "The shares of the highest filled and the lowest empty state are means over any states that are degenerate with them. Those within 0.3 eV can differ, since a flatter band nearby can outweigh that state.", "The rest of the states lies in shells that aren't named, such as most elements' outer s, or in no orbital, as between the atoms. Most metals' empty p shells aren't projected on, so their neighbours' counts and shares take in part of that weight.", "The empty d shell of Cs isn't projected on, so the other atoms' shares take in part of that weight.", "These states are calculated without spin–orbit coupling, which would split Cs 5p.", "The remaining notes are on the crystal's structure and ground state.", "r²SCAN can choose the wrong magnetic order, or give one to a crystal that really has none."], "caution": "The crystal's structure or ground state is in some doubt; see the notes after the results.", "structure": {"cell": {"a": 7.189, "b": 7.832, "c": 10.274}, "sites": [["Cs", "4e", 0, 0.25, 0.6096], ["Mg", "4c", 0.25, 0.25, 0.25], ["Pd", "4a", 0, 0, 0], ["F", "4e", 0, 0.25, 0.3117], ["F", "4e", 0, 0.25, 0.9138], ["F", "16j", 0.1996, 0.063, 0.1206]], "relaxed_in": "r²SCAN", "starting_structure": "a calculated one from the Alexandria database"}, "values": {"filled_shells": {"Cs 5p": {"electrons_per_atom": 6.0, "centre_eV": -6.81, "lower_mark_eV": -7.0, "upper_mark_eV": -6.0}, "Pd 4d": {"electrons_per_atom": 7.9, "centre_eV": -3.19, "lower_mark_eV": -6.5, "upper_mark_eV": -1.0}, "F 2p": {"electrons_per_atom": 5.7, "centre_eV": -3.99, "lower_mark_eV": -6.0, "upper_mark_eV": -2.3}}, "shares_within_0.3_eV_of_the_valence_band_top_percent": {"Pd 4d": 54, "F 2p": 41, "the rest": 5}, "shares_within_0.3_eV_of_the_conduction_band_bottom_percent": {"Pd 4d": 55, "F 2p": 40, "the rest": 5}, "shares_of_the_highest_filled_state_percent": {"Pd 4d": 52, "F 2p": 44, "the rest": 4}, "shares_of_the_lowest_empty_state_percent": {"Pd 4d": 57, "F 2p": 38, "the rest": 5}}, "ground_state": {"method": "r²SCAN", "program": "our DFT code", "energy_above_hull_meV_per_atom": 22, "magnetic_order": "antiferromagnetic"}, "notes_on_the_results": {"notes": ["The highest energy at which Cs 5p holds most of the states is −6.59 eV, with no empty range between that and the next filled states.", "The remaining notes are on the crystal's structure and ground state.", "Without a U, the gap in r²SCAN of a compound with moments on an open d shell can be several times too narrow."]}, "run_times": {"this_property": ["Our DFT code, r²SCAN single point with density of states (36 atoms, 48 k-points, 336-point k-mesh for the density of states, spin-polarised): 4.9 min on 16 vCPUs (Intel Xeon)."]}}